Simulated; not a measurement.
{"material": "amorphous SiO₂/largely crystalline HfO₂ with an oxide layer of Th, at 3.6×10¹⁴ cations/cm²", "family": "thinner and thicker dipole layers between amorphous silica and largely crystalline hafnia", "design": {"dopant": "Th", "codopant": null, "share": 50, "cations": 4}, "added_cations_1e14_per_cm2": {"Th": 3.63}, "method": "Learned potentials made this structure. NEP89 quenched the two films, and PET-MAD relaxed them, and then, with every mass set to 25 u, melted the middle of the stack at 5000 K, held it at 3200 K for 4.5 ps, cooled it to 1400 K in 9 ps and then to 100 K, and relaxed it. r²SCAN at 500 eV (PAW, Γ point, dipole correction) then relaxed it for up to 12 steps, towards 0.12 eV/Å. Atoms tagged 0 stayed where the potentials put them, and those tagged 2 moved as one body. The undoped stacks' and crystalline oxides' values were calculated beforehand in the DFT code, with the same PAW files. A threshold shift is the vacuum step of a blank, which is the same stack with a layer of HfO₂, less this stack's. The blank's layer has as many cations as this one. What HSE06 adds to the blank is taken from a blank with eight. No cell was tested for whether bonds still join the silica to the hafnia.", "check_against_measurements": "At this dose the method failed its check. With La, Al and Y, mean shifts from the blank were 0.165 V off, where predicting no shift gives 0.166, though the three came out in the measured order. From the stack with no layer, which wasn't the check's zero, they were 0.05 V off. The measured values were interpolated or scaled from other doses, and the other elements and quantities are unchecked at this one. No measured shift was compared for Th.", "limits": "There is no silicon channel, gate metal or fixed charge, and the layer was put at the interface by hand. The potentials have no explicit long-range electrostatics. PET-MAD's energies favour large dipoles more than r²SCAN's do, so it probably exaggerates differences between layers. The slab's free faces can set its gap. The melt's height is fixed by an assumed volume for each oxide, which the added thickness mostly repeats.", "note": "This is one small glass. Its step scatters from glass to glass by 0.6 to 1.2 V, depending on the layer, so only the mean of many is a prediction. A state's shares are as the DFT code divides it among the atoms, and another division would give other shares.", "zero_of_the_shifts": "The blank only adds HfO₂ to HfO₂, which should shift nothing, yet its vacuum step lies 0.21 ± 0.05 V from that of the stack with no layer, for an unknown cause. So the zero of these shifts is unsure by about that much, and those from the blank were mostly more negative than the measured ones.", "threshold_shift_of_all_cells_V": {"mean": -0.391, "standard_error": 0.071, "cells": 128, "mean_from_the_stack_with_no_layer": -0.178}, "r2SCAN": {"vacuum_step_hafnia_less_silica_eV": -1.735, "slab_gap_eV": 4.334, "highest_filled_state_shares": {"O": 0.95, "Si": 0.0, "Hf": 0.04, "Th": 0.0}, "lowest_empty_state_shares": {"O": 0.43, "Si": 0.0, "Hf": 0.53, "Th": 0.04}, "threshold_shift_V": 0.36, "largest_force_left_eV_per_angstrom": 0.105, "dopants": {"Th": {"effective_coordination_number": 5.51, "oxygen_bond_angstrom": 2.33, "share_of_its_oxygens_on_Si": 0.32, "share_of_its_oxygens_on_Hf": 0.74}}, "Si_O_Si_bridges": 44, "oxygens_on_one_Si": 8, "O_O_bonds": 0}, "structure_from_the_learned_potentials": {"cell_angstrom": [10.5, 10.5, 28.0], "elements": "O O O O Si O O Si O O O Si O O Si O O Si O O O O O O O O O O Si O Si O Si O O Si O Si O O O O Si O Si O O Si O O Si Si Si O O Si O O O O O Si Si O Si Si O Si Si Si O O O O O O O O O O Hf Hf Hf Hf Hf O Hf O O Hf Hf O O O O O O O O Hf O O O Hf Hf O Hf O O Hf Hf O Hf O O Hf O O O O O O Hf O O Hf Hf Hf O O Hf Hf Hf O Hf O O O O O O O O O Th O Th O Th O O O Th O O O", "tags": "010000101011000010001100101101100111011101101010101010001111111000110110212121212221211122121222221122121221111222212111122112112111222211111221111111111111", "positions_angstrom": [[1.927, 1.31, 7.579], [6.953, 4.798, 12.733], [3.949, 4.829, 5.808], [0.362, 1.265, 5.458], [1.901, 1.433, 5.946], [4.692, 8.739, 5.324], [9.352, 4.742, 13.939], [2.369, 4.428, 5.938], [10.064, 1.49, 14.583], [0.579, 6.617, 7.382], [1.165, 6.59, 11.427], [5.455, 5.419, 12.635], [9.398, 4.539, 7.159], [5.057, 4.369, 8.009], [8.849, 8.543, 6.004], [2.846, 0.21, 5.432], [1.795, 1.241, 11.806], [0.757, 1.27, 8.696], [10.086, 7.746, 5.282], [2.122, 8.178, 5.803], [7.119, 0.776, 11.269], [9.046, 5.972, 11.635], [7.41, 8.107, 5.371], [7.438, 3.297, 8.384], [5.671, 3.206, 10.281], [5.612, 6.641, 6.618], [8.653, 9.953, 9.594], [4.855, 7.77, 9.29], [5.364, 5.053, 6.578], [0.988, 3.63, 12.296], [4.432, 3.0, 11.275], [6.166, 9.104, 7.442], [8.04, 3.655, 6.907], [3.016, 3.194, 10.558], [0.024, 5.169, 9.498], [8.677, 8.406, 9.159], [9.86, 1.13, 7.891], [0.855, 0.034, 11.278], [4.658, 1.503, 11.811], [0.695, 2.521, 9.733], [2.357, 2.89, 5.384], [9.847, 0.585, 11.591], [8.348, 5.576, 13.028], [6.804, 4.389, 6.097], [1.563, 2.72, 11.112], [1.598, 4.3, 7.394], [8.294, 9.14, 12.194], [5.981, 8.136, 6.134], [9.918, 7.682, 9.876], [1.528, 5.65, 5.183], [5.548, 0.277, 11.208], [9.491, 1.085, 6.304], [6.218, 4.077, 9.08], [8.904, 10.156, 5.852], [3.611, 9.394, 7.63], [0.962, 7.053, 5.865], [0.283, 7.314, 13.749], [1.242, 9.164, 12.018], [7.318, 7.887, 9.862], [1.033, 10.462, 9.652], [6.631, 5.552, 9.555], [8.466, 10.364, 11.156], [6.032, 6.965, 10.062], [8.875, 8.168, 7.578], [4.966, 9.235, 8.521], [0.256, 5.11, 7.897], [5.488, 6.642, 11.572], [10.288, 6.313, 10.628], [3.306, 9.262, 6.03], [1.39, 7.67, 12.621], [5.159, 10.382, 9.656], [8.444, 2.309, 6.084], [2.661, 6.624, 22.755], [1.72, 7.59, 16.289], [2.657, 1.375, 22.758], [10.074, 4.739, 16.385], [6.159, 9.064, 22.813], [4.405, 3.093, 16.924], [4.406, 1.414, 20.803], [4.864, 0.654, 16.964], [9.66, 5.253, 21.283], [4.41, 2.668, 22.387], [0.91, 7.916, 22.385], [3.12, 6.65, 15.168], [7.908, 7.917, 22.385], [4.478, 4.164, 12.411], [2.769, 4.06, 17.346], [5.988, 8.188, 15.807], [7.908, 1.417, 20.802], [0.91, 2.666, 22.386], [0.879, 1.643, 18.586], [2.66, 9.065, 22.817], [2.912, 5.487, 18.863], [0.911, 4.138, 20.997], [0.905, 1.416, 20.801], [2.66, 3.816, 22.815], [9.658, 6.621, 22.755], [7.907, 6.666, 20.8], [7.922, 6.261, 16.959], [5.756, 9.39, 17.467], [6.158, 6.623, 22.755], [9.66, 3.812, 22.808], [9.837, 7.923, 17.986], [2.662, 0.003, 21.288], [9.322, 0.349, 15.963], [6.159, 1.374, 22.758], [6.159, 5.253, 21.284], [8.98, 9.106, 15.132], [6.43, 2.514, 18.316], [8.187, 7.06, 18.806], [4.516, 1.716, 18.67], [7.909, 9.39, 20.997], [6.159, 0.003, 21.288], [9.66, 9.061, 22.808], [6.16, 3.815, 22.812], [8.002, 1.161, 18.729], [4.407, 6.664, 20.798], [7.779, 6.743, 14.13], [7.712, 10.184, 17.345], [2.473, 0.148, 19.092], [5.012, 6.028, 14.093], [4.409, 4.138, 20.998], [4.409, 7.915, 22.385], [4.531, 6.019, 16.672], [5.382, 9.574, 12.257], [7.91, 2.668, 22.386], [6.337, 6.055, 15.674], [8.661, 4.136, 17.524], [4.409, 9.388, 20.998], [6.367, 7.947, 18.71], [6.269, 2.192, 16.192], [4.636, 6.612, 18.713], [9.661, 0.003, 21.286], [0.913, 9.389, 20.999], [2.66, 5.252, 21.285], [7.909, 4.139, 20.996], [6.846, 0.777, 14.88], [2.294, 4.907, 15.4], [6.037, 0.187, 19.223], [9.218, 5.339, 19.08], [9.589, 2.694, 18.717], [9.66, 1.371, 22.758], [0.908, 6.664, 20.801], [3.884, 8.433, 18.028], [9.871, 7.036, 15.652], [6.206, 5.46, 19.167], [6.886, 9.238, 13.836], [0.54, 0.092, 17.069], [0.526, 3.396, 14.482], [2.717, 2.707, 18.922], [8.312, 2.087, 16.735], [1.289, 2.774, 16.86], [1.46, 8.789, 18.257], [9.771, 0.176, 19.235], [2.794, 7.444, 13.398], [6.888, 4.126, 15.94]]}, "structure_after_r2SCAN": {"cell_angstrom": [10.5, 10.5, 28.0], "elements": "O O O O Si O O Si O O O Si O O Si O O Si O O O O O O O O O O Si O Si O Si O O Si O Si O O O O Si O Si O O Si O O Si Si Si O O Si O O O O O Si Si O Si Si O Si Si Si O O O O O O O O O O Hf Hf Hf Hf Hf O Hf O O Hf Hf O O O O O O O O Hf O O O Hf Hf O Hf O O Hf Hf O Hf O O Hf O O O O O O Hf O O Hf Hf Hf O O Hf Hf Hf O Hf O O O O O O O O O Th O Th O Th O O O Th O O O", "tags": "010000101011000010001100101101100111011101101010101010001111111000110110212121212221211122121222221122121221111222212111122112112111222211111221111111111111", "positions_angstrom": [[1.927, 1.31, 7.579], [7.07, 4.782, 12.745], [3.949, 4.829, 5.808], [0.362, 1.265, 5.458], [1.901, 1.433, 5.946], [4.692, 8.739, 5.324], [9.502, 4.854, 13.962], [2.369, 4.428, 5.938], [10.244, 1.533, 14.506], [0.579, 6.617, 7.382], [1.265, 6.63, 11.357], [5.56, 5.384, 12.636], [9.398, 4.539, 7.159], [5.057, 4.369, 8.009], [8.849, 8.543, 6.004], [2.846, 0.21, 5.432], [1.866, 1.271, 11.772], [0.757, 1.27, 8.696], [10.086, 7.746, 5.282], [2.122, 8.178, 5.803], [7.182, 0.775, 11.252], [9.129, 6.004, 11.624], [7.41, 8.107, 5.371], [7.438, 3.297, 8.384], [5.735, 3.303, 10.318], [5.612, 6.641, 6.618], [8.705, 9.975, 9.564], [4.869, 7.775, 9.3], [5.364, 5.053, 6.578], [1.065, 3.667, 12.277], [4.492, 3.01, 11.279], [6.166, 9.104, 7.442], [8.04, 3.655, 6.907], [3.081, 3.234, 10.561], [0.048, 5.175, 9.498], [8.704, 8.42, 9.157], [9.86, 1.13, 7.891], [0.928, 0.056, 11.265], [4.717, 1.5, 11.771], [0.738, 2.533, 9.724], [2.357, 2.89, 5.384], [9.916, 0.597, 11.576], [8.454, 5.598, 13.021], [6.804, 4.389, 6.097], [1.62, 2.751, 11.091], [1.598, 4.3, 7.394], [8.4, 9.138, 12.141], [5.981, 8.136, 6.134], [9.956, 7.703, 9.858], [1.528, 5.65, 5.183], [5.612, 0.264, 11.199], [9.491, 1.085, 6.304], [6.243, 4.117, 9.064], [8.904, 10.156, 5.852], [3.611, 9.394, 7.63], [0.962, 7.053, 5.865], [0.413, 7.355, 13.687], [1.37, 9.202, 12.003], [7.341, 7.935, 9.884], [1.062, 10.465, 9.64], [6.701, 5.607, 9.44], [8.541, 10.383, 11.123], [6.073, 6.974, 10.032], [8.875, 8.168, 7.578], [4.966, 9.235, 8.521], [0.256, 5.11, 7.897], [5.552, 6.561, 11.528], [10.359, 6.344, 10.608], [3.306, 9.262, 6.03], [1.52, 7.692, 12.564], [5.19, 10.379, 9.653], [8.444, 2.309, 6.084], [2.873, 6.701, 22.704], [1.85, 7.671, 16.236], [2.869, 1.452, 22.707], [10.221, 4.762, 16.388], [6.371, 9.141, 22.762], [4.61, 3.154, 16.896], [4.618, 1.491, 20.752], [5.079, 0.719, 16.9], [9.872, 5.33, 21.232], [4.621, 2.744, 22.337], [1.122, 7.993, 22.334], [3.276, 6.732, 15.14], [8.12, 7.994, 22.334], [4.57, 4.12, 12.475], [2.992, 4.145, 17.305], [6.095, 8.221, 15.78], [8.12, 1.494, 20.752], [1.121, 2.743, 22.335], [1.08, 1.727, 18.505], [2.872, 9.142, 22.766], [3.115, 5.544, 18.857], [1.123, 4.215, 20.946], [1.117, 1.492, 20.75], [2.872, 3.892, 22.764], [9.87, 6.698, 22.704], [8.118, 6.743, 20.75], [8.076, 6.318, 16.911], [5.921, 9.439, 17.44], [6.369, 6.7, 22.704], [9.871, 3.889, 22.758], [10.013, 7.948, 17.918], [2.874, 0.08, 21.238], [9.434, 0.394, 15.837], [6.371, 1.451, 22.707], [6.371, 5.33, 21.233], [9.118, 9.105, 15.084], [6.647, 2.562, 18.273], [8.354, 7.11, 18.752], [4.707, 1.783, 18.611], [8.121, 9.466, 20.946], [6.371, 0.08, 21.237], [9.872, 9.138, 22.758], [6.372, 3.892, 22.761], [8.214, 1.179, 18.681], [4.619, 6.741, 20.747], [7.871, 6.782, 14.085], [7.882, 10.215, 17.315], [2.671, 0.223, 19.02], [5.138, 6.041, 14.078], [4.621, 4.214, 20.947], [4.621, 7.992, 22.334], [4.672, 6.03, 16.653], [5.478, 9.574, 12.266], [8.121, 2.744, 22.335], [6.48, 6.075, 15.652], [8.812, 4.179, 17.54], [4.621, 9.464, 20.948], [6.545, 8.022, 18.695], [6.493, 2.224, 16.158], [4.825, 6.682, 18.678], [9.873, 0.08, 21.235], [1.125, 9.466, 20.948], [2.872, 5.329, 21.234], [8.121, 4.216, 20.945], [7.176, 0.798, 14.871], [2.433, 5.005, 15.368], [6.219, 0.248, 19.176], [9.41, 5.404, 19.048], [9.795, 2.745, 18.683], [9.871, 1.448, 22.707], [1.12, 6.741, 20.75], [4.059, 8.482, 17.979], [10.024, 7.042, 15.595], [6.428, 5.535, 19.096], [7.05, 9.238, 13.812], [0.661, 0.178, 16.997], [0.679, 3.455, 14.489], [2.916, 2.79, 18.87], [8.518, 2.128, 16.719], [1.516, 2.841, 16.788], [1.598, 8.89, 18.188], [9.986, 0.217, 19.191], [2.926, 7.446, 13.339], [7.055, 4.166, 15.91]]}, "run_times": ["melt and quench of 2 cells with the learned potential PET-MAD, 64 runs (156 atoms): 2,173 to 4,870 s each on 4 vCPUs (AMD EPYC, Intel Xeon).", "r²SCAN relaxation, 128 runs (156 atoms): 116 to 802 s each on 16 vCPUs (AMD EPYC, Intel Xeon).", "HSE06 single point, 4 runs (156 atoms): 356 to 681 s each on 16 vCPUs (AMD EPYC, Intel Xeon)."]}